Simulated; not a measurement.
{"formula": "BaLa2MnN4", "space_group": "Cmcm", "property": "altermagnetism and spin splitting", "method": {"name": "r²SCAN", "program": "dft", "known_error": "Its classing of a given order agreed with a second analysis for all 137 antiferromagnets in our tests, so it is as sure as the calculated order and structure."}, "notes": ["The remaining notes are on the crystal's structure and ground state.", "r²SCAN can give a metal moments that are too large, or that the real one lacks, and can choose the wrong order."], "caution": "The crystal's structure or ground state is in some doubt; see the notes after the results.", "structure": {"cell": {"a": 3.649, "b": 12.62, "c": 12.32}, "sites": [["Ba", "4c", 0, 0.1001, 0.25], ["La", "8f", 0, 0.3693, 0.0422], ["Mn", "4c", 0, 0.819, 0.25], ["N", "4a", 0, 0, 0], ["N", "4c", 0, 0.3815, 0.25], ["N", "8f", 0, 0.2601, 0.6291]], "relaxed_in": "r²SCAN", "starting_structure": "a calculated one from the Alexandria database"}, "values": {"is_altermagnet": false, "largest_spin_moment_within_a_sphere_μB": 2.21}, "ground_state": {"method": "r²SCAN", "program": "dft", "energy_above_hull_meV_per_atom": 52, "magnetic_order": "antiferromagnetic"}, "notes_on_the_results": {"notes": ["In the calculated order, spins are parallel out to 6.57 Å, and opposed in all of the Mn–Mn pairs at 6.66 Å and in none at 7.30 Å. The real crystal's pattern can be another.", "It isn't an altermagnet, since an inversion takes one spin's atoms to the other's, which makes the two spins' bands the same at every k-point. None of the orders that were searched is one.", "The remaining notes are on the crystal's structure and ground state.", "Without a U, r²SCAN may turn an insulating nitride with moments into a metal: in our tests HSE06 opened a gap of over 0.3 eV in 12 of 40 such metals."]}}